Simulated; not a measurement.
{"formula": "LaAuTe", "space_group": "P4/nmm", "property": "Mössbauer parameters", "of": {"nucleus": "197Au"}, "method": {"name": "r²SCAN+rVV10", "program": "dft", "known_error": "Those of linear gold(I) were 11 to 38% too small, and those of square-planar gold(III) up to 1.9 mm/s off, most of all where the measured one is near zero."}, "notes": ["Spin–orbit coupling is left out, which can move the gradients at and beside Au and Te. In our tests it moved some heavy elements' by next to nothing, and Bi's in Bi₂Se₃ by over half.", "The line was fitted to shifts from −1.47 to +2.45 mm/s, so one outside that range may be further off."], "caution": "The crystal's structure or ground state is in some doubt; see the notes after the results.", "structure": {"origin_choice": 2, "cell": {"a": 4.477, "c": 8.61}, "sites": [["La", "2c", 0.25, 0.25, 0.2576], ["Au", "2a", 0.75, 0.25, 0], ["Te", "2c", 0.25, 0.25, 0.6462]], "relaxed_in": "r²SCAN+rVV10", "starting_structure": "a calculated one from the Alexandria database"}, "values": {"sites": {"Au": {"isomer_shift_mm_per_s": null, "quadrupole_splitting_mm_per_s": 2.13, "Vzz_1e21_V_per_m2": 20.1, "asymmetry": 0, "Vzz_axis": "along c"}}}, "ground_state": {"method": "r²SCAN+rVV10", "program": "dft", "energy_above_hull_meV_per_atom": 72, "magnetic_order": "none"}, "notes_on_the_results": {"notes": ["The parameters are for atoms at rest. Velocities are for the γ ray of 77.3 keV. The splitting has the sign of eQVzz, for the ground level's tabulated quadrupole moment Q of +547 mb (Stone, IAEA, INDC(NDS)-0833, 2021).", "At Au the isomer shift comes out as +7.33 mm/s.", "By Löwdin's projections in the DFT code, Au's d orbitals hold 9.69 electrons, and dxy + dx²−y² − (dxz + dyz)/2 − dz² is +0.03, with z along the axis of Vzz. These counts move charge from anions to cations, so they compare only between sites with like neighbours, and to about 0.03 electron. A positive imbalance makes Vzz more positive, but uneven p orbitals, which aren't counted, often outweigh it.", "The isomer shift is against a source in Pt, from the density at the nucleus by a straight line that is fitted to the measured shifts of 12 sites. It misses those by nearly a fifth of their range, so the shift isn't given as a value.", "The remaining notes are on the crystal's structure and ground state.", "The ground state's bands, in r²SCAN+rVV10, touch or overlap only slightly, and that functional can close a real gap."]}, "run_times": {"this_property": ["r²SCAN+rVV10 single point with electric field gradients (6 atoms, 2,268 k-points): 55 s on 4 vCPUs (Intel Xeon).", "r²SCAN+rVV10 single point with electric field gradients on a coarser k-mesh as a check (6 atoms, 1,000 k-points): 30 s on 4 vCPUs (Intel Xeon).", "r²SCAN+rVV10 single point (6 atoms, 512 k-points): 20 s on 4 vCPUs (AMD EPYC).", "Together these used 7.0 vCPU-minutes."]}}